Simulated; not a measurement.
{"formula": "K3CrF6", "space_group": "Fm-3m", "property": "relaxed structure and formation energy", "method": {"name": "r²SCAN+U (U = 1 eV on Cr)", "program": "dft", "known_error": "On oxides and halides with a U in our tests, it missed measured formation enthalpies by 0.03 eV per atom and volumes by 1% on average. Its competing phases and elements may have used one too. Put on one zero, their energies agreed within 0.13 meV per atom in nine of ten, but about one magnetic run in fifty ended in another state."}, "notes": ["A learned potential took the relaxation's first steps, and DFT finished it. No distortion of lower symmetry was looked for, except any that an order of spins or orbitals brings, so the crystal may be unstable against one.", "The hull is built from a list of measured and predicted phases of these elements, in the same method. Most of those were relaxed by a learned potential and then loosely by DFT, which in a few left the potential's cell as it was.", "The energies of the metals with a U, and of O₂, F₂ and Cl₂, each have a shift that is fitted to measured formation enthalpies.", "In our tests on fluorides of Cr and Co, the method favoured the metal's higher valence by about 0.2 eV per metal atom, which bears on the energy above the hull.", "A label such as K1 counts that element's sites, in the structure's order.", "The formation energy is relative to bcc K, Cr's fitted energy and F₂'s fitted energy.", "The relaxed crystal is itself among the listed phases, one from the Materials Project.", "In our tests on five chlorides and bromides, the gap in r²SCAN with a U was up to 1.5 eV too narrow. We have tested no fluoride, whose gap may be several eV too narrow.", "r²SCAN+U can choose the wrong magnetic order, or give one to a crystal that really has none."], "caution": "Some of these results are doubtful; see the notes after them.", "values": {"formation_energy_eV_per_atom": -3.095, "energy_above_hull_meV_per_atom": 28, "band_gap_eV": 4.3, "gap_is_direct": true, "least_direct_gap_eV": 4.3, "density_g_per_cm3": 2.83, "volume_Å3_per_atom": 16.61, "magnetic_order": "ferromagnetic", "kind_of_order_is_decided_in_this_method": false, "net_moment_μB_per_formula_unit": 3.0, "dimensions_of_bonding": 3, "is_polar": false, "nearest_neighbours_Å": {"Cr–F": 1.91, "K–F": 2.46}, "neighbours": {"K1": "6 F at 2.46 Å [KF₆ octahedron]", "K2": "12 F at 3.10 Å [KF₁₂ cuboctahedron]", "Cr": "6 F at 1.91 Å [CrF₆ octahedron]", "F": "1 Cr at 1.91 Å and 5 K (1 at 2.46 and 4 at 3.10 Å)"}, "shortest_distances_of_other_pairs_Å": {"K–K": 3.78, "K–Cr": 3.78}, "lowest_mixture_of_other_formulas": [{"formula": "K2CrF5", "space_group": "Pnma", "share_of_atoms": 0.8, "formation_energy_eV_per_atom": -3.136, "structure_is_by_analogy": true}, {"formula": "KF", "space_group": "Fm-3m", "share_of_atoms": 0.2, "formation_energy_eV_per_atom": -2.939, "structure_is_from": "the Materials Project"}], "energy_above_that_mixture_meV_per_atom": 2}, "measured": ["Measured on K3CrF6 (phase not stated): formation enthalpy -3.085 eV/atom.", "Measured on K3CrF6 (phase not stated): formation enthalpy -2977 kJ/mol, or -3.085 eV/atom.", "Measured on K3CrF6 (phase not stated): formation enthalpy -2977 kJ/mol."], "structure": {"cell": {"a": 8.725}, "sites": [["K", "4a", 0, 0, 0], ["K", "8c", 0.25, 0.25, 0.25], ["Cr", "4b", 0.5, 0.5, 0.5], ["F", "24e", 0.2815, 0, 0]], "relaxed_in": "r²SCAN+U (U = 1 eV on Cr)", "before_relaxation": {"source": "a calculated one from the Materials Cloud three-dimensional crystals database, as copied in the data set Massive Atomic Diversity", "space_group": "Fm-3m", "cell": {"a": 8.708}, "sites": [["K", "4a", 0, 0, 0], ["K", "8c", 0.25, 0.25, 0.25], ["Cr", "4b", 0.5, 0.5, 0.5], ["F", "24e", 0.2816, 0, 0]]}}, "notes_on_the_results": {"notes": ["Another state ties with parallel spins, which are shown by convention.", "The lowest orders that were compared lie within 1 meV per magnetic atom of each other, so in this method the crystal would order only below about 10 K, if at all, unless other pairs of spins couple more strongly.", "In a separate calculation of its elastic constants at 0 K, a strain lowered the structure's energy, so it came out mechanically unstable. These values are for it undistorted.", "The crystal lies 28 meV per atom above another structure of this formula, one built by analogy with a form of Na₃CrF₆, in space group P2_1/c. That structure has a formation energy of −3.123 eV per atom and 16.2 Å³ per atom, and is listed with 20 atoms in its primitive cell. On its own mesh of k-points, that structure's gap is 4.3 eV in r²SCAN+U (a full calculation may find another magnetic order, and a gap that differs by about 1 eV).", "The magnetic order is undecided, since the lowest states are too close to rank with confidence.", "Occupations of the d shells' natural orbitals, out of 1 for each spin, with U = 1 eV on Cr: Cr, majority 0.97 × 3, 0.24 × 2 and minority 0.20 × 2, 0.09 × 3.", "The band gap is direct, at X. Both edges of the gap belong to the majority spin."]}, "run_times": {"relaxation_and_ground_state": ["r²SCAN+U single point, 5 runs (spin-polarised): from 7 s (10 atoms, 4×4×4 k-mesh) to 15 s (20 atoms, 32 k-points, light settings) on 4 vCPUs (AMD EPYC), summing to 55 s.", "r²SCAN+U single point (20 atoms, 108 k-points, spin-polarised): 8 s on 16 vCPUs (AMD EPYC).", "r²SCAN+U relaxation (10 atoms, 4×4×4 k-mesh, spin-polarised, 5 steps): 11 s on 4 vCPUs (AMD EPYC).", "r²SCAN+U single point (10 atoms, 4×4×4 k-mesh, light settings): 4 s on 4 vCPUs (AMD EPYC).", "r²SCAN+U single point with band energies, 2 runs (10 atoms, 6×6×6 k-mesh, spin-polarised): 15 s (bands at 12 k-points) and 17 s (bands at 32 k-points) on 4 vCPUs (AMD EPYC).", "Together these used 8.9 vCPU-minutes."]}}